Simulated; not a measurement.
{"formula": "Nb4GeC2", "space_group": "Cmcm", "property": "Bader charges", "method": {"name": "r²SCAN, with Bader's analysis of the density", "program": "our DFT code", "known_error": "In our tests on over 100 crystals, our DFT code's and VASP's mean charges of an element differed by 0.01 e in the median, and by about 0.3 e at most, in perchlorates, where our DFT code's match a calculation with all the electrons."}, "notes": ["Sites are numbered by element in the order of the structure's list, and are given only where an element's atoms differ by 0.05 e or more.", "A Bader charge is not an oxidation state: in a salt it's usually smaller, and in an alloy it also counts how the atoms share the space.", "Our own script averages the atoms' charges, and gives any maximum of the density on a bond between two like atoms of a non-metal or metalloid to those atoms.", "Electrons between the atoms, as in an electride, count as an atom's unless the density has a maximum there."], "values": {"mean_charges_e": {"Nb": 1.26, "Ge": -1.3, "C": -1.88}, "charges_of_unlike_sites_e": {"Nb1": 1.45, "Nb2": 1.06, "Nb3": 1.27}, "mean_basin_volumes_Å3": {"Nb": 13.6, "Ge": 19.6, "C": 11.8}}, "structure": {"cell": {"a": 3.328, "b": 10.535, "c": 11.118}, "sites": [["Nb", "4a", 0, 0, 0], ["Nb", "4c", 0, 0.4214, 0.25], ["Nb", "8f", 0, 0.2645, 0.6081], ["Ge", "4c", 0, 0.107, 0.25], ["C", "8f", 0, 0.3633, 0.0621]], "relaxed_in": "r²SCAN", "starting_structure": "a calculated one from the Alexandria database"}, "ground_state": {"method": "r²SCAN", "program": "our DFT code", "energy_above_hull_meV_per_atom": 52, "magnetic_order": "none"}, "run_times": {"this_property": ["Our DFT code, r²SCAN single point with Bader charges (14 atoms, 450 k-points): 13 s on 16 vCPUs (Intel Xeon)."]}}